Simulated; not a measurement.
{"formula": "Ba6PN", "space_group": "C2/m", "property": "a calculation that gave no result", "of": {"calculation": "the spins' linear response", "settings": {"transition": "Curie", "functional": "r2SCAN"}}, "method": {"name": "the spins' linear response, for the crystal as relaxed in r²SCAN+rVV10", "program": "dft"}, "notes": ["The remaining notes are on the crystal's structure and ground state.", "r²SCAN+rVV10 can give a metal moments that are too large, or that the real one lacks, and can choose the wrong order."], "caution": "The crystal's structure or ground state is in some doubt; see the notes after the results.", "structure": {"cell": {"a": 7.697, "b": 13.759, "c": 7.215, "beta": 108.4}, "sites": [["Ba", "4i", 0.2451, 0, 0.7068], ["Ba", "8j", 0.1979, 0.3576, 0.7483], ["P", "2a", 0, 0, 0], ["N", "2d", 0, 0.5, 0.5]], "relaxed_in": "r²SCAN+rVV10", "starting_structure": "a calculated one from the Alexandria database"}, "ground_state": {"method": "r²SCAN+rVV10", "program": "dft", "energy_above_hull_meV_per_atom": 65, "magnetic_order": "ferromagnetic", "kind_of_order_is_decided_in_this_method": false}, "notes_on_the_results": {"notes": ["The calculation in r²SCAN gave no ordering temperature. The response couldn't be completed, as happens where a moment dies on the finer mesh or the state is unstable, so there are no values.", "The remaining notes are on the crystal's structure and ground state.", "The magnetic order is undecided, since a rougher run with opposed spins, which are slight within the atomic spheres, ended near or below parallel spins and wasn't followed up."]}, "run_times": {"this_calculation": ["r²SCAN single point (8 atoms, 45 k-points, spin-polarised, light settings): 33 s on 4 vCPUs (Intel Xeon).", "r²SCAN single point with exchange couplings, stopped by an error (8 atoms, 288 k-points, spin-polarised): 4.7 min on 16 vCPUs (Intel Xeon).", "Together these used 78 vCPU-minutes."]}}